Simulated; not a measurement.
{"material": "amorphous Fe₅₉B₂₉Sc₁₂", "nominal_atomic_percent": {"B": 29.0, "Fe": 59.0, "Sc": 12.0}, "how_its_cells_were_made": "The learned potential PET-OMat-S 1.0 cooled 4 melts of about 100 atoms (starting temperature 2600 to 2900 K) at 71 to 79 K/ps, with its pressure corrected to DFT's, to 45% of their starting temperature, and then to 300 K in a few ps. VASP, in r²SCAN at one k-point, with collinear spin from a ferromagnetic start, then relaxed each glass's atoms and volume at 0 K. So fast a quench leaves more disorder than a real glass has, and the composition may really crystallise or unmix.", "cell": "Number 1 of 4. One cell's values scatter about the glass's.", "atoms_in_the_cell": {"B": 28, "Fe": 58, "Sc": 12}, "structure": {"method": "A learned potential's quench, relaxed in r²SCAN by VASP.", "cubic_cell_side_angstrom": 10.317, "positions_angstrom": {"B": [[2.79, 4.69, 1.3], [3.54, 3.78, 5.13], [5.32, 2.99, 7.78], [4.2, 4.28, 8.52], [0.08, 8.1, 1.58], [0.33, 5.05, 6.87], [2.42, 2.37, 4.8], [3.73, 9.92, 2.86], [7.68, 0.18, 7.59], [7.17, 8.17, 5.01], [8.37, 1.84, 8.11], [0.36, 9.02, 7.05], [2.14, 9.46, 3.9], [5.49, 8.65, 4.98], [1.44, 3.78, 7.58], [7.05, 4.62, 5.04], [0.5, 3.29, 9.73], [9.83, 1.95, 9.11], [9.28, 6.74, 9.05], [0.32, 4.61, 3.59], [10.17, 7.95, 5.61], [7.32, 4.45, 3.28], [5.03, 0.5, 9.69], [5.33, 9.66, 3.58], [3.9, 2.52, 3.95], [1.55, 10.28, 7.31], [1.22, 0.82, 1.49], [6.27, 5.82, 2.97]], "Fe": [[5.58, 7.19, 0.47], [8.73, 8.64, 8.3], [4.17, 3.01, 1.82], [3.82, 8.09, 3.87], [3.28, 0.39, 8.36], [6.13, 7.89, 2.79], [6.44, 8.5, 7.02], [6.58, 9.54, 9.24], [3.29, 0.39, 0.64], [0.71, 4.46, 1.22], [0.33, 7.09, 7.53], [2.6, 1.23, 3.02], [9.01, 4.06, 2.27], [0.12, 8.65, 3.65], [2.42, 3.97, 3.22], [9.8, 3.19, 7.33], [3.31, 2.96, 7.07], [9.13, 4.15, 5.02], [4.34, 8.81, 9.29], [2.05, 2.54, 0.9], [5.35, 1.31, 3.31], [4.56, 4.83, 0.27], [0.35, 5.22, 8.9], [4.26, 5.95, 2.38], [4.23, 7.6, 6.43], [2.54, 5.66, 7.3], [4.19, 2.39, 9.54], [6.49, 0.16, 5.42], [1.74, 9.29, 2.01], [4.48, 6.47, 8.67], [3.29, 5.88, 4.8], [1.59, 1.86, 8.77], [2.43, 4.19, 9.48], [8.67, 1.45, 5.84], [9.64, 6.27, 0.73], [8.65, 9.2, 5.95], [1.25, 1.83, 6.4], [7.1, 6.74, 9.06], [0.6, 10.17, 5.26], [5.46, 0.79, 7.5], [1.95, 8.03, 5.48], [7.34, 2.58, 4.2], [7.16, 5.45, 1.23], [8.46, 0.57, 9.92], [3.78, 8.27, 1.43], [9.93, 2.04, 0.88], [7.31, 3.26, 6.9], [1.42, 4.04, 5.44], [9.82, 10.09, 1.56], [5.22, 4.16, 3.8], [6.2, 4.41, 9.08], [6.58, 1.91, 9.12], [2.45, 8.31, 7.81], [5.63, 9.94, 1.3], [5.83, 6.6, 4.74], [9.84, 0.49, 7.63], [0.48, 6.11, 5.16], [5.36, 2.5, 5.61]], "Sc": [[0.78, 9.6, 9.69], [8.06, 8.31, 0.77], [5.23, 5.07, 6.56], [8.26, 6.14, 6.72], [2.12, 6.78, 10.16], [6.92, 2.43, 1.41], [7.98, 10.17, 3.37], [1.6, 6.61, 2.77], [8.62, 6.63, 3.55], [8.56, 4.05, 9.63], [3.58, 0.19, 5.52], [0.1, 2.09, 3.59]]}}, "density": {"method": "The volume that VASP's r²SCAN gave after the learned potential's quench.", "known_error": "Against 31 measured amorphous metals it was 3% high on average, and its root-mean-square error in a change was 9%.", "g_per_cm3": 6.17}}